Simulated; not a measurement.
{"formula": "LiYI4", "space_group": "C2/m", "property": "band gap", "method": {"name": "HSE06, without phonons or spin–orbit coupling, but for the values that name the coupling", "program": "dft", "known_error": "In our tests on 150 semiconductors to which it gave 1 to 4 eV, HSE06 missed the measured gap by 0.3 eV on average, and was up to about 1 eV too narrow in ionic ones."}, "notes": ["The change that spin–orbit coupling makes to the gap is from HSE06 made self-consistent with it.", "In our tests on 16 gaps under 4 eV, HSE06 with the coupling was 0.2 eV narrower than measured on average, and it can be 1 eV narrower in an ionic crystal.", "Coordinates of k are in the reciprocal axes of the conventional cell."], "values": {"band_gap_eV": 3.05, "gap_type": "indirect", "valence_top_at": "Γ", "conduction_bottom_at": "zone-boundary point k = (1, 0, 0)", "least_direct_gap_eV": 3.08, "least_direct_gap_at": "Γ", "band_gap_with_spin_orbit_eV": 2.73, "least_direct_gap_with_spin_orbit_eV": 2.76}, "structure": {"cell": {"a": 15.678, "b": 4.31, "c": 7.385, "beta": 117.92}, "sites": [["Li", "2a", 0, 0, 0], ["Y", "2d", 0, 0.5, 0.5], ["I", "4i", 0.1293, 0, 0.4643], ["I", "4i", 0.3802, 0, 0.0466]], "relaxed_in": "r²SCAN+rVV10", "starting_structure": "a calculated one from the Alexandria database"}, "ground_state": {"method": "r²SCAN+rVV10", "program": "dft", "energy_above_hull_meV_per_atom": 10, "band_gap_eV": 2.47, "band_gap_with_spin_orbit_eV": 2.19, "magnetic_order": "none"}, "run_times": {"this_property": ["HSE06 single point with band energies (6 atoms, 48 k-points, bands at 6 k-points): 22 s on 16 vCPUs (Intel Xeon).", "HSE06 single point (6 atoms, 16 k-points): 10 s on 16 vCPUs (Intel Xeon).", "HSE06+SOC single point (6 atoms, 16 k-points): 39 s on 16 vCPUs (Intel Xeon).", "Together these used 19 vCPU-minutes."]}}